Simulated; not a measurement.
{"step": "Mo((CH3)3CN)2(N(CH3)2)2* → Mo((CH3)3CN)2(N(CH3)2)* + N(CH3)2*", "covered_by": "I*, 6 in the cell, or 3.6 a nm²", "face": "tetragonal MoSi₂(112)", "about": "Part of a network of reactions for the thermal atomic layer deposition of MoSi2 on itself. The slab was cut from the crystal at rev-vdW-DF2's lattice (a = 3.215, c = 7.867 Å), and is 8.3 Å thick, with its lowest 57% of atoms held and Si outermost. In rev-vdW-DF2 it had the lowest surface energy of 19 endings of 9 low-index faces that aren't polar, each in its smallest cell, at chemical potentials midway between those of the film's equilibria with its two neighbouring solids. In rev-vdW-DF2's tests of this slab with Cl, CO and an adatom, a finer k-mesh than the energies' moved an energy of adsorption by up to 0.02 eV (1.8%), a wider cell (where the site was the same) by 0.03 eV (2.3%), and more held layers by 0.09 eV (7.4%), where the percentages are of those energies' mean size. Its outer atoms shift off their symmetric places, in patterns that lie within 0.02 eV a cell of one another. The film is taken to be this form of the crystal, though it may grow in another, or be amorphous.", "method": "Plane-wave PAW DFT in our DFT code. rev-vdW-DF2 made the structures and vibrations, from starts that learned potentials proposed, and r²SCAN+rVV10, optB88-vdW and RPBE are single points on those structures. optB88-vdW is close kin to rev-vdW-DF2, so their agreement shows little. RPBE has no dispersion, so it binds large fragments too weakly, to the slab and to each other. A star marks what is adsorbed. Energies are electronic, with no zero-point energy unless they say so. PET-MAD ran with D3 dispersion. The slab is Mo32Si80, with its lowest 64 atoms held, in a cell of 1.65 nm² by 27.5 Å, with a dipole correction. Its k-mesh is 2×2 shifted for structures and 2×2 shifted for energies, which are extrapolated from a Gaussian smearing of 0.2 eV. Each energy had a search for lower electronic states. rev-vdW-DF2's also tested for a magnet, and the other methods have spin only where it found one. In a bond or a structure the slab's atoms are marked (s) and the layer's (l), and z is from the slab's highest atom under the layer alone. Atoms count as bonded within 1.22 times the sum of their covalent radii plus 0.1 Å, and hollows of different stacking aren't told apart. Wavenumbers are with the slab held still, so by the reduced mass the stretch of a bond to one of its atoms is too low, by up to about half where that atom is much the lighter. The layer is held still too, so the stretch of a heavy atom's bond to one of its light atoms can be several times too low. The layer's copies are spectators, and whatever the equation names is added to them. Every structure has that same count, which stay whole on the slab but are arranged anew, and its energy is taken against the layer alone, as its own search arranged it, which needn't be the lowest way. What is added can squeeze the spectators into the rest of a small cell, which can cost more than on a wide face at this coverage. Only a metal atom that is added, bare or in a complex, may bond to spectators, and not if one of its ligands is their like. Any other bond to one counts as another species, and so as another step. Whether such a layer would form, or last at a process's temperature, isn't tested here. Each reactant and product is at its lowest found, in a cell of its own with the whole layer. But Mo((CH3)3CN)2(N(CH3)2)2* was sought by landing the free molecule, so a lower form may lie behind a barrier. A path may pass through such a form, and the values still count from the given one.", "the_layer_alone_in_rev-vdW-DF2": {"copies_by_their_bonds": {"I to 1 Si": 6}}, "search": "The learned potential PET-MAD began 18 scans and 40 guesses with the bonds half made, tried tops in 64 further arrangements of the spectators, and refined the lowest. A further search put DFT's top on the clean face among the spectators. DFT tried only the lowest few paths, and a lower one may exist. Moves between sites, of the spectators too, are taken to be faster than the step.", "known_errors": ["Against 15 barriers of small molecules on Ru, Rh, Ir and NiAl, derived from measurements (three are those of functionals that match molecular beams, one of them RPBE), the mean absolute error was 0.41 eV (46% of the mean size) in rev-vdW-DF2, 0.50 (55%) in r²SCAN+rVV10, 0.35 (39%) in optB88-vdW and 0.16 (18%) in RPBE. On average rev-vdW-DF2 put the 7 from the gas 0.56 eV (77%) too low, the 5 splittings on the surface 0.29 eV (31%) too low and the 3 recombinations 0.28 eV (22%) too high. In rev-vdW-DF2, 29 differences between them of over 0.2 eV (0.87 on average) were 58% off, and 86% had the right sign. So rev-vdW-DF2 missed our pass mark (0.2 eV and 25%, with differences under 50% off and 85% right in sign). RPBE met it. Trends between faces are barely tested. No measured case had a halogen, a precursor or a large ligand, or was on Mo or a silicide.", "In all 26 whole reactions that were checked against tabulated enthalpies (of metal halides, carbonyls and RuO₄), all four methods put the way from the gaseous precursor to the film too far uphill, by a mean 1.6 to 1.9 eV a molecule (47% to 57% of the mean size). Their spread doesn't show this error, and how it's shared among the steps is unknown.", "That check is of clean faces. Among spectators only two values were checked, water's binding among O on Ru and CO's barrier to burning among O on Rh (with 0.44 of a layer, against the measured 0.5), and the mean absolute error was 0.18 eV (20% of the mean size) in rev-vdW-DF2, 0.33 (37%) in r²SCAN+rVV10, 0.18 (21%) in optB88-vdW and 0.27 (30%) in RPBE. These are too few for a pass.", "A lower arrangement may exist. A fragment that is no step's reactant has seldom had such a start.", "Of 161 random states and tops on covered faces, a search twice as long from another seed found one lower by over 0.1 eV for 29 (18%), by 1.12 eV at most, and only a higher one for 25. It found one for 1 of the 2 that had none.", "In 14 random cases with no spin in the narrower cells, VASP's r²SCAN+rVV10 gave the saddles' heights over their two ends within 0.008 eV of this program's on average (1.0% of their mean size), and 0.04 eV at worst."], "outcome": "In DFT a rough band between a minimum of the reactants and one of the products showed no saddle above both, so the top is the highest minimum on it.", "top_above_the_reactants_eV": {"covered": {"rev-vdW-DF2": 0.95, "r²SCAN+rVV10": 1.0, "optB88-vdW": 0.91, "RPBE": 1.11, "range": "0.20 eV, 20% of their mean size (0.09 eV without RPBE)"}, "clean": {"rev-vdW-DF2": 0.3, "r²SCAN+rVV10": 0.36, "optB88-vdW": 0.3, "RPBE": 0.23}}, "top_above_the_free_molecule_eV": {"covered": {"rev-vdW-DF2": -1.68, "r²SCAN+rVV10": -2.11, "optB88-vdW": -1.94, "RPBE": 2.38, "range": "4.49 eV, 221% of their mean size (0.43 eV without RPBE)", "signs": "differ, but only by RPBE's"}, "clean": {"rev-vdW-DF2": -2.78, "r²SCAN+rVV10": -3.11, "optB88-vdW": -2.95, "RPBE": 0.18}}, "rise_of_the_top_from_the_clean_face_eV": {"rev-vdW-DF2": 1.1, "r²SCAN+rVV10": 1.0, "optB88-vdW": 1.01, "RPBE": 2.2, "range": "1.20 eV, 90% of their mean size (0.10 eV without RPBE)", "signs": "agree"}, "rates": {"about": "By transition-state theory, at kT/h over the highest in free energy of the top and the two sides, with no tunnelling, diffusion or count of equivalent paths. Where two fragments meet, a constant is per site, and is to be multiplied by both coverages. The adsorbate's atoms vibrate harmonically on a rigid slab, with imaginary modes and those under 50 cm⁻¹ raised to that, which understates the entropy of what is loosely bound. They leave out the layer's own vibrations and the entropy of its arrangements. The products apart have no energy here, so no rise to them is counted.", "°C": [200, 300, 400], "forward": {"rev-vdW-DF2_zero_point_change_to_the_top_eV": -0.04, "rev-vdW-DF2_prefactor_over_the_top_at_300_°C_per_s": "2.8e+13", "log10_rate_constant_per_s": {"rev-vdW-DF2": [3.6, 5.5, 6.7], "r²SCAN+rVV10": [3.1, 5.0, 6.4], "optB88-vdW": [4.0, 5.8, 7.0], "RPBE": [1.9, 4.0, 5.5], "range": [2.1, 1.8, 1.5], "range_without_RPBE": [0.9, 0.8, 0.6]}}, "from_the_gas": {"about": "Of an ideal gas that is trapped at every collision, and then either leaves or takes this step, on 15 sites a nm². It assumes a free way to where the path begins, which may be a ready hole in the layer, so the real chance may be orders of magnitude lower.", "collisions_per_site_and_s_at_10_Pa": [4500.0, 4100.0, 3700.0], "log10_chance_per_collision_if_the_way_in_is_free": {"rev-vdW-DF2": [0.0, 0.0, 0.0], "r²SCAN+rVV10": [0.0, 0.0, 0.0], "optB88-vdW": [0.0, 0.0, 0.0], "RPBE": [-37.6, -32.8, -29.3], "range": [37.6, 32.8, 29.3], "range_without_RPBE": [0.0, 0.0, 0.0]}}}, "in_rev-vdW-DF2": {"apart": {"Mo((CH3)3CN)2(N(CH3)2)2*": "N to 1 Si (×2)"}, "along_the_path": {"before": {"eV_against_the_top_on_the_structures_mesh": -0.86, "parting_Mo1–N34_Å": 2.25, "bonded": "Mo to 1 Si; N to 1 Si (×2)"}, "top": {"eV_against_the_top_on_the_structures_mesh": 0.0, "parting_Mo1–N34_Å": 3.74, "bonded": "Mo to 2 Si; N to 1 Si (×2)"}, "after": {"eV_against_the_top_on_the_structures_mesh": 0.0, "parting_Mo1–N34_Å": 3.74, "bonded": "Mo to 2 Si; N to 1 Si (×2)"}}, "at_the_top": {"bonds_to_the_slab_Å": {"Mo1–Si(s)": [2.72, 2.87], "N34–Si(s)": [1.74], "N43–Si(s)": [1.9]}, "own_bonds_Å": {"C2–C6": 1.53, "C6–C7": 1.54, "C6–C11": 1.54, "Mo1–N15": 1.77, "C6–N15": 1.47, "C16–C20": 1.53, "C20–C21": 1.54, "C20–C25": 1.54, "Mo1–N29": 1.75, "C20–N29": 1.46, "C30–N34": 1.46, "N34–C35": 1.46, "Mo1–N43": 2.15, "C39–N43": 1.48, "N43–C44": 1.48}, "bader_charge_e": -0.76, "bader_charges_e": {"Mo1": 1.72, "C2": 0.02, "C6": 0.36, "C7": 0.02, "C11": 0.03, "N15": -0.96, "C16": 0.02, "C20": 0.37, "C21": 0.02, "C25": 0.03, "N29": -0.99, "C30": 0.33, "N34": -1.43, "C35": 0.33, "C39": 0.28, "N43": -1.35, "C44": 0.29}, "work_function_eV": {"the_layer_alone": 5.31, "with_it": 4.28}, "wavenumbers_cm-1": "39 62 69 72 89 99 106 110 123 125 130 136 155 158 172 190 207 211 222 227 234 243 247 264 273 274 280 289 291 297 301 310 313 319 323 325 372 378 387 395 454 459 482 495 524 549 556 573 621 794 798 891 901 903 904 911 924 935 941 1006 1006 1007 1013 1017 1033 1046 1065 1068 1094 1113 1119 1130 1156 1158 1179 1190 1191 1195 1198 1201 1211 1332 1334 1337 1340 1366 1370 1377 1377 1399 1401 1408 1410 1412 1413 1416 1418 1421 1427 1427 1430 1434 1437 1439 1440 1442 1444 1446 1454 1467 1474 2840 2892 2927 2931 2941 2949 2951 2955 2955 2958 2960 2964 2999 3000 3010 3013 3017 3021 3022 3024 3028 3032 3035 3049 3051 3057 3064 3070 3073 3093", "to_the_nearest_spectators_Å": ["H8–I(l) 2.86", "H24–I(l) 2.87", "H3–I(l) 2.88"], "structure_Å": "Mo1 0.00 0.00 2.06; C2 2.26 2.23 4.87; H3 3.12 1.56 4.83; H4 2.40 3.03 4.12; H5 2.22 2.69 5.87; C6 0.95 1.46 4.63; C7 -0.23 2.39 4.97; H8 -0.15 3.33 4.43; H9 -0.21 2.61 6.05; H10 -1.18 1.92 4.72; C11 0.94 0.23 5.54; H12 0.00 -0.32 5.44; H13 1.78 -0.44 5.30; H14 1.05 0.55 6.59; N15 0.84 1.02 3.23; C16 -3.59 -1.68 3.00; H17 -4.02 -0.87 2.40; H18 -4.36 -2.06 3.69; H19 -3.28 -2.49 2.34; C20 -2.40 -1.15 3.81; C21 -1.85 -2.28 4.69; H22 -2.62 -2.56 5.42; H23 -0.95 -1.97 5.24; H24 -1.61 -3.17 4.10; C25 -2.87 0.00 4.72; H26 -3.08 0.90 4.14; H27 -3.79 -0.31 5.24; H28 -2.11 0.23 5.48; N29 -1.40 -0.68 2.85; C30 -4.39 1.89 2.12; H31 -4.66 0.85 1.89; H32 -5.14 2.54 1.63; H33 -4.50 2.05 3.21; N34 -3.03 2.17 1.69; C35 -2.39 3.29 2.37; H36 -2.79 4.28 2.04; H37 -1.31 3.29 2.19; H38 -2.56 3.22 3.46; C39 2.56 -1.55 2.39; H40 2.99 -0.65 1.93; H41 2.55 -1.42 3.49; H42 3.19 -2.43 2.16; N43 1.19 -1.79 1.91; C44 0.65 -3.03 2.51; H45 -0.38 -3.19 2.16; H46 1.27 -3.89 2.21; H47 0.65 -2.95 3.60; Si(s) -0.08 1.13 -0.41; Si(s) 0.97 -1.78 0.02; Si(s) -2.65 1.87 0.02; I(l) 0.98 5.11 2.49; I(l) -2.41 -5.37 2.44; I(l) 4.75 1.63 2.45"}}, "notes": ["Mo((CH3)3CN)2(N(CH3)2)2* is bound differently on the clean face (Mo to 1 Mo and 2 Si; N to 1 Si (×2)), so the two faces' values are of unlike states.", "In RPBE the reactant lies above the free molecule at this structure, so barriers and rates from that state mean little there."], "doubts": ["The barrier to getting through the layer from the gas has no estimate here, and may be what limits this step."], "notes_on_the_results": {"doubts": ["Another path has a saddle in rev-vdW-DF2, at +0.24 eV from this top."]}, "run_times": ["a search for a fragment's layers with the learned potential PET-MAD (132 atoms): 2,333 s on 16 vCPUs (AMD EPYC).", "anneals by molecular dynamics, and relaxations with a learned potential, and not DFT (118 atoms): 35 s on one shared H100.", "relaxations with a learned potential, and not DFT (118 atoms): 1 s on one shared H100.", "rev-vdW-DF2 relaxation of a slab in our DFT code, 5 runs (118 atoms): 95 to 322 s each on 16 vCPUs (AMD EPYC, Intel Xeon).", "rev-vdW-DF2 single point on a slab in our DFT code, with a search for lower electronic states, 4 runs (118 to 165 atoms): 40 to 844 s each on 16 vCPUs (AMD EPYC, Intel Xeon).", "a search for a fragment's poses with the learned potential PET-MAD (159 atoms): 3,012 s on 16 vCPUs (AMD EPYC).", "a search for a step's saddles with the learned potential PET-MAD, 3 runs (159 to 165 atoms): 2,596 to 4,332 s each on 16 vCPUs (AMD EPYC, Intel Xeon).", "a search for a fragment's poses among spectators with the learned potential PET-MAD (165 atoms): 2,380 s on 16 vCPUs (AMD EPYC).", "rev-vdW-DF2 search for a saddle and its ends in our DFT code, with the learned potential PET-MAD choosing the steps (165 atoms): 4,736 s on 16 vCPUs (Intel Xeon).", "r²SCAN+rVV10 single point on a slab in our DFT code, with a search for lower electronic states, 2 runs (118 to 165 atoms): 119 to 405 s each on 16 vCPUs (AMD EPYC, Intel Xeon).", "optB88-vdW single point on a slab in our DFT code, with a search for lower electronic states, 2 runs (118 to 165 atoms): 84 to 99 s each on 16 vCPUs (Intel Xeon).", "RPBE single point on a slab in our DFT code, with a search for lower electronic states, 2 runs (118 to 165 atoms): 85 to 127 s each on 16 vCPUs (Intel Xeon).", "rev-vdW-DF2 force constants of an adsorbate by finite differences in our DFT code, 8 runs (165 atoms): 792 to 2,947 s each on 16 vCPUs (AMD EPYC, Intel Xeon)."]}